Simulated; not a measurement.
{"formula": "NpRh2Ge2", "space_group": "I4/mmm", "property": "orbital make-up of the electronic states", "method": {"name": "r²SCAN, with Löwdin's projections of the states", "program": "our DFT code", "known_error": "In our tests on 61 crystals, our DFT code and VASP agreed within 0.05 eV on a centre and 1 point on a share nine times in ten, but another choice of orbitals often changes a share by 10 to 60% of itself, and typically moves a centre by 0.1 eV, or by 0.3 for an early metal's d and 0.7 for a metal's p."}, "notes": ["Our DFT code projects the states on free atoms' orbitals, made orthogonal by Löwdin's method, and our own script averages over energy, so counts and shares are approximate.", "A shell's centre is the mean energy of the middle 80% of its filled states, over all its element's atoms, and its marks are the means around their 10% and 90% points. Its count includes its share of the bonds, so a formally empty shell has one too.", "Energies are from the Fermi level, and states are counted down to −12 eV, or −17 for Np 6d, Ge 4s and Ge 4p. A shell may have gaps between its marks, so its centre is a mean and needn't be a level. Weight in a distant band can pull a mark far out, and the centre too.", "In reality the 5f states of Np are much changed by spin–orbit coupling and by correlation, which are left out, so their figures are only a rough guide.", "Densities of states are of both spins, and are converged to about 5%, except beside narrow peaks and in dips. Those at the Fermi level are averaged over about 0.1 eV, so beside a steep edge they take in its tail.", "The rest of the states lies in shells that aren't named, such as most elements' outer s, or in no orbital, as between the atoms. Most metals' empty p shells aren't projected on, so their neighbours' counts and shares take in part of that weight.", "The d shell of Np is wide enough to take in part of the neighbours' states, so its weight in the filled states and at the Fermi level can be too high.", "The remaining notes are on the crystal's structure and ground state.", "A partly filled 5f shell has several states in r²SCAN, and a calculation can end in one that is up to 0.1 eV per atom above the lowest, with another gap and another ranking of the magnetic orders. In our tests, r²SCAN's volumes for metals with moments on uranium, plutonium or americium ran from 6% too small to 15% too large.", "The ground state's moments on neptunium are the spins alone, without the orbital moments that spin–orbit coupling brings. The real moments on neptunium, and their order, may be quite different, and in many such metals they vanish.", "DFT can miss strong correlation in the 5f bands of neptunium, so the real states at the Fermi level may be quite different.", "r²SCAN can give a metal moments that are too large, or that the real one lacks, and can choose the wrong order."], "caution": "The crystal's structure or ground state is in some doubt; see the notes after the results.", "structure": {"cell": {"a": 4.133, "c": 10.483}, "sites": [["Np", "2a", 0, 0, 0], ["Rh", "4d", 0, 0.5, 0.25], ["Ge", "4e", 0, 0, 0.3762]], "relaxed_in": "r²SCAN", "starting_structure": "a calculated one from the Materials Project"}, "values": {"filled_shells": {"Np 6d": {"electrons_per_atom": 2.3, "centre_eV": -3.22, "lower_mark_eV": -9.0, "upper_mark_eV": -0.4}, "Np 5f": {"electrons_per_atom": 4.1, "centre_eV": -0.95, "lower_mark_eV": -1.9, "upper_mark_eV": -0.6}, "Rh 4d": {"electrons_per_atom": 8.3, "centre_eV": -3.1, "lower_mark_eV": -5.1, "upper_mark_eV": -1.4}, "Ge 4s": {"electrons_per_atom": 1.3, "centre_eV": -9.56, "lower_mark_eV": -10.8, "upper_mark_eV": -5.0}, "Ge 4p": {"electrons_per_atom": 2.7, "centre_eV": -3.82, "lower_mark_eV": -6.2, "upper_mark_eV": -1.1}}, "states_at_the_fermi_level_per_eV_per_atom": 0.45, "mean_states_per_eV_per_atom_in_ranges_from_the_fermi_level": {"−1.5 to 0 eV": 0.95, "−0.3 to 0 eV": 0.51, "0 to 0.3 eV": 0.52, "0 to 1.5 eV": 0.88}, "shares_at_the_fermi_level_percent": {"Rh 4d": 33, "Np 6d": 26, "Ge 4p": 18, "Np 5f": 14, "Ge 4s": 2, "the rest": 6}, "states_at_the_fermi_level_per_eV_per_atom_of_its_element": {"Np 6d": 0.59, "Np 5f": 0.33, "Rh 4d": 0.38, "Ge 4s": 0.024, "Ge 4p": 0.2}}, "ground_state": {"method": "r²SCAN", "program": "our DFT code", "energy_above_hull_meV_per_atom": 0, "magnetic_order": "ferromagnetic", "kind_of_order_is_decided_in_this_method": false}, "notes_on_the_results": {"notes": ["Within 1.5 eV of the Fermi level the density of states, per eV and atom and averaged over about 0.1 eV, is highest (2.02) at −0.95 eV. It stays above half of that from −1.13 to −0.68 eV. Within 1.5 eV of the Fermi level it is lowest (0.45) at +0.05 eV.", "The remaining notes are on the crystal's structure and ground state.", "The magnetic order is undecided, since an order that lay near or below parallel spins in rougher runs has no final run on this structure."]}, "run_times": {"this_property": ["Our DFT code, r²SCAN single point with density of states (10 atoms, 405 k-points, 2,601-point k-mesh for the density of states, spin-polarised): 9.8 min on 16 vCPUs (AMD EPYC)."]}}